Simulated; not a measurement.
{"formula": "Sc2Co2Sn", "space_group": "Cmmm", "property": "band gap", "method": {"name": "HSE06, without phonons or spin–orbit coupling", "program": "dft", "known_error": "In our tests HSE06 closed several narrow gaps, of up to 0.3 eV, and an optical one of 0.75 eV. A zero can also be false where the real crystal has a lower symmetry."}, "notes": ["The remaining notes are on the crystal's structure and ground state.", "r²SCAN puts the magnetic metals Cr, Fe and Co too low in energy beside many of their compounds, so one that has been made can seem unstable, most of all where that element is among its competing phases.", "r²SCAN can give a metal moments that are too large, or that the real one lacks, and can choose the wrong order."], "caution": "The crystal's structure or ground state is in some doubt; see the notes after the results.", "values": {"band_gap_eV": 0.0}, "structure": {"cell": {"a": 3.708, "b": 13.7, "c": 3.45}, "sites": [["Sc", "4i", 0, 0.1361, 0], ["Co", "4j", 0, 0.3015, 0.5], ["Sn", "2c", 0.5, 0, 0.5]], "relaxed_in": "r²SCAN", "starting_structure": "a calculated one from the Alexandria database"}, "ground_state": {"method": "r²SCAN", "program": "dft", "energy_above_hull_meV_per_atom": 62, "band_gap_eV": 0.0, "band_gap_with_spin_orbit_eV": 0.0, "magnetic_order": "ferromagnetic", "kind_of_order_is_decided_in_this_method": false}, "notes_on_the_results": {"notes": ["Neither spin has a gap at the Fermi level in HSE06.", "The remaining notes are on the crystal's structure and ground state.", "The magnetic order is undecided, since the lowest states are too close to rank with confidence."]}, "run_times": {"this_property": ["HSE06 single point with band energies (5 atoms, 160 k-points, bands at 11 k-points, spin-polarised): 25 s on 16 vCPUs (AMD EPYC).", "HSE06 single point (5 atoms, 160 k-points, spin-polarised): 21 s on 16 vCPUs (AMD EPYC).", "Together these used 12 vCPU-minutes."]}}